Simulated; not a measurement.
{"formula": "InTe", "space_group": "R3m", "property": "point defect", "of": {"defect": "Se on Te's site", "site": ["Te", "3a", 0, 0, 0.2816]}, "method": {"name": "r²SCAN+rVV10 supercell at one k-point, searched from several starting structures in PBEsol, corrected for its size, and set against HSE06's band edges", "program": "VASP 6.6.1, with our DFT code for the band edges and the permittivity, and pydefect 0.10.1 for the correction"}, "notes": ["Charges from +2 to −2 were calculated, in a supercell of 48 atoms whose images lie 12.6 Å apart. There, at one mean-value k-point, away from Γ, VASP relaxed 17 defect structures with PBEsol, and then, with r²SCAN+rVV10, the best at each charge that the defect held. A relaxation stops, often at its first step in the second functional, once it is predicted to gain under 4 meV more in the first or 8 meV in the second, and that gain is counted. One that runs out of steps may have up to 50 meV left. The size correction (after Kumagai and Oba) uses a static permittivity of 8.7 to 11.7 by axis. Of two sites it is on the one that is lowest at a charge of 0, by 0.00 eV in PBEsol. Its other charges were started only there, and on another site its levels may differ.", "An electron that might trap itself beside it wasn't sought. Only the nearest neighbours are listed, so longer bonds may be left out.", "The remaining notes are on the crystal's structure and ground state.", "Without spin–orbit coupling, a narrow gap in r²SCAN+rVV10 of a compound of Sb, Te, Hg or Tl can be too wide as well as too narrow."], "values": {"host_band_gap_eV": 1.02, "stable_charges": [0], "transition_levels": [], "formation_energy_with_fermi_level_at_valence_band_top_eV": {"0": 0.08, "-2": 2.65}, "formation_energy_with_fermi_level_in_mid_gap_eV": 0.08, "growth_for_these_energies": {"favours_the_defect": "most", "chemical_potentials_from_elements_at_0_K_eV": {"Se": -0.79, "Te": -0.35}, "in_equilibrium_with": ["solid InSe from the Materials Project"]}}, "structure": {"cell": {"a": 4.312, "c": 26.659}, "sites": [["In", "3a", 0, 0, 0], ["In", "3a", 0, 0, 0.1042], ["Te", "3a", 0, 0, 0.2816], ["Te", "3a", 0, 0, 0.4894]], "relaxed_in": "r²SCAN+rVV10", "starting_structure": "a calculated one from the Open Quantum Materials Database"}, "ground_state": {"method": "r²SCAN+rVV10", "program": "our DFT code", "energy_above_hull_meV_per_atom": 0, "magnetic_order": "none"}, "notes_on_the_results": {"notes": ["Aligned by the mean electrostatic potential, HSE06's valence-band top lies 0.15 eV below r²SCAN+rVV10's, and its conduction-band bottom 0.16 eV above r²SCAN+rVV10's, whose gap is 0.70 eV with the supercell's settings. These values leave out spin–orbit coupling, which narrows the ground state's gap by 0.10 eV. Unless it is said below, a deep level stays put while those edges move, so its depth changes by that edge's shift.", "The defect is neutral at every Fermi level, with no level in the gap. No negative state was found to be stable in the gap (though the crossing (0/−2) lies only 0.27 eV inside the conduction band).", "At a charge of 0, it has 3 In at 2.68 Å, where Te had 3 In at 2.85 Å.", "At a charge of −2 it or the atoms near it can rearrange, but the best such structure that was found misses being stable by 0.54 eV where it comes nearest: it has 3 In at 2.63 to 2.84 Å, where Te had 3 In at 2.85 Å, and lies 0.3 Å off the site, and one In atom has moved 1.2 Å off its site."], "on_the_method": {"known_error": "This sort of defect wasn't checked systematically, but donors' levels deeper than 0.1 eV were 0.4 eV from measured ones on average, and anion vacancies' 0.6 eV; formation energies were 0.5 eV off for Schottky and Frenkel pairs, nearly all in halides, and a like calculation of neutral oxygen vacancies was 0.8 eV off."}}, "run_times": {"this_property": ["Our DFT code, r²SCAN single point, 2 runs (4 atoms): 6 s (81 k-points) and 9 s (338 k-points) on 4 vCPUs (AMD EPYC).", "Our DFT code, r²SCAN single point with band energies, 2 runs (4 atoms, 196 k-points): 8 s (bands at 9 k-points) and 13 s (bands at 88 k-points) on 4 vCPUs (AMD EPYC).", "Our DFT code, HSE06 single point with band energies (4 atoms, 100 k-points, bands at 2 k-points): 32 s on 16 vCPUs (AMD EPYC).", "Our DFT code, r²SCAN single point with band energies (4 atoms, 196 k-points, bands at 4 k-points): 9 s on 4 vCPUs (Intel Xeon).", "Our DFT code, r²SCAN DFPT Γ-point phonons, permittivity and Born charges with their ground state (4 atoms, 338 k-points, further k-points of its own for the field's response): 52 s on 16 vCPUs (AMD EPYC).", "pydefect, finite-size charge corrections, 13 runs: 2 to 4 s each on 4 vCPUs (AMD EPYC), summing to 36 s.", "Its runs, timed or not, include those on the perfect crystal, and any on an element, but not those behind its hull of competing phases."]}}